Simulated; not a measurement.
{"formula": "TlCaTaS4", "space_group": "P2_1/m", "property": "orbital make-up of the electronic states", "method": {"name": "r²SCAN+rVV10, with Löwdin's projections of the states", "program": "our DFT code", "known_error": "In our tests on 61 crystals, our DFT code and VASP agreed within 0.05 eV on a centre and 1 point on a share nine times in ten, but another choice of orbitals often changes a share by 10 to 60% of itself, and typically moves a centre by 0.1 eV, or by 0.3 for an early metal's d and 0.7 for a metal's p."}, "notes": ["Our DFT code projects the states on free atoms' orbitals, made orthogonal by Löwdin's method, and our own script averages over energy, so counts and shares are approximate.", "A shell's centre is the mean energy of the middle 80% of its filled states, over all its element's atoms, and its marks are the means around their 10% and 90% points. Its count includes its share of the bonds, so a formally empty shell has one too.", "Energies are from the valence-band top, and states are counted down to −17 eV. A shell may have gaps between its marks, so its centre is a mean and needn't be a level. Weight in a distant band can pull a mark far out, and the centre too.", "The shares of the highest filled and the lowest empty state are means over any states that are degenerate with them. Those within 0.3 eV can differ, since a flatter band nearby can outweigh that state.", "The rest of the states lies in shells that aren't named, such as most elements' outer s, or in no orbital, as between the atoms. Most metals' empty p shells aren't projected on, so their neighbours' counts and shares take in part of that weight.", "The empty d shell of Ca is projected on for the shares, and not for the counts.", "The d shell of Ca is wide enough to take in part of the neighbours' states, so its weight in the filled states can be too high.", "These states are calculated without spin–orbit coupling, which would split Ta 5d and Tl 6p.", "The remaining notes are on the crystal's structure and ground state.", "The gap in r²SCAN+rVV10 is typically 20 to 30% too narrow, by our tests."], "structure": {"cell": {"a": 6.731, "b": 6.802, "c": 8.631, "beta": 107.94}, "sites": [["Tl", "2e", 0.2409, 0.25, 0.4376], ["Ca", "2e", 0.2732, 0.25, 0.9466], ["Ta", "2e", 0.7229, 0.25, 0.8206], ["S", "2e", 0.9305, 0.25, 0.0811], ["S", "2e", 0.922, 0.25, 0.6511], ["S", "4f", 0.5012, 0.0087, 0.2203]], "relaxed_in": "r²SCAN+rVV10", "starting_structure": "a calculated one from the Alexandria database"}, "values": {"filled_shells": {"Tl 6s": {"electrons_per_atom": 2.0, "centre_eV": -3.53, "lower_mark_eV": -4.7, "upper_mark_eV": -0.7}, "Tl 6p": {"electrons_per_atom": 0.8, "centre_eV": null, "lower_mark_eV": null, "upper_mark_eV": -1.2}, "Ta 5d": {"electrons_per_atom": 3.7, "centre_eV": null, "lower_mark_eV": null, "upper_mark_eV": -1.4}, "S 3p": {"electrons_per_atom": 4.7, "centre_eV": -1.7, "lower_mark_eV": -3.3, "upper_mark_eV": -0.4}}, "shares_within_0.3_eV_of_the_valence_band_top_percent": {"S 3p": 91, "Tl 6s": 4, "Ca 3d": 2, "Ta 5d": 1, "Tl 6p": 1, "the rest": 2}, "shares_within_0.3_eV_of_the_conduction_band_bottom_percent": {"Ta 5d": 52, "S 3p": 18, "Tl 6p": 11, "Ca 3d": 9, "the rest": 10}, "shares_of_the_highest_filled_state_percent": {"S 3p": 96, "Ca 3d": 1, "the rest": 2}, "shares_of_the_lowest_empty_state_percent": {"Ta 5d": 59, "S 3p": 15, "Ca 3d": 10, "Tl 6p": 6, "the rest": 10}}, "ground_state": {"method": "r²SCAN+rVV10", "program": "our DFT code", "energy_above_hull_meV_per_atom": 70, "magnetic_order": "none"}, "notes_on_the_results": {"notes": ["Part of Tl 6p lies far down, among the s bands, which pull its lower mark down to −11.7 eV, and can pull its centre too, which comes out at −4.14 eV, so neither is given as a value.", "Part of Ta 5d lies far down, among the s bands, which pull its lower mark down to −8.8 eV, and can pull its centre too, which comes out at −2.74 eV, so neither is given as a value."]}, "run_times": {"this_property": ["Our DFT code, r²SCAN+rVV10 single point with density of states, 2 runs (14 atoms, 48 k-points, 504-point k-mesh for the density of states): 52 to 57 s each on 16 vCPUs (Intel Xeon).", "Of these, the runs added for the analysis of the shells (methods run: r²SCAN+rVV10) used 14 vCPU-minutes.", "Of these, the runs added for the analysis of the band edges (methods run: r²SCAN+rVV10) used 15 vCPU-minutes.", "A calculation may also rest on runs that weren't added for it."]}}